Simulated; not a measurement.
{"formula": "Ta6Mo5Ni", "space_group": "Immm", "property": "electric field gradients and quadrupole couplings", "method": {"name": "r²SCAN", "program": "our DFT code", "known_error": "In our tests on 74 crystals, none a known magnet or with a U, 83 quadrupole couplings lay typically 10% from the measured ones, but small ones can be far off, and in four salts with nearly degenerate d orbitals Fe's Mössbauer splittings were mostly 1.6 to 3 times too large."}, "notes": ["The gradients are for atoms at rest. Vzz is the tensor's principal value of largest size. A coupling is the size of eQVzz/h, for the isotope's tabulated quadrupole moment Q (Stone, IAEA, INDC(NDS)-0833, 2021). A site's number counts its element's sites in the structure's order.", "Spin–orbit coupling is left out, which can move the gradients at and beside Ta. In our tests it moved some heavy elements' by next to nothing, and Bi's in Bi₂Se₃ by over half.", "The gradient at Ni is less sure than the known error says. In our repeats of gradients over 0.3 × 10²¹ V/m² that passed our other checks, our DFT code's and VASP's sizes differed by over a quarter at 17 of 48 sites of Ni and 12 of 44 of Ir, against 4% of all others.", "The gradients are those of the magnetic state, whose order, uneven filling of the orbitals or slight distortion can give a site a gradient or an asymmetry that the structure's symmetry forbids. Where it makes a site's atoms differ, the largest is given. An NQR line leaves out the hyperfine field of that order, which would split it."], "caution": "Some of these results are doubtful; see the notes after them.", "structure": {"cell": {"a": 4.513, "b": 6.39, "c": 13.561}, "sites": [["Ta", "4g", 0, 0.2471, 0], ["Ta", "8l", 0, 0.2513, 0.3331], ["Mo", "2b", 0, 0.5, 0.5], ["Mo", "4i", 0, 0, 0.1671], ["Mo", "4j", 0.5, 0, 0.3378], ["Ni", "2c", 0.5, 0.5, 0]], "relaxed_in": "r²SCAN", "starting_structure": "a calculated one from the Alexandria database"}, "values": {"sites": {"Ta1": {"Vzz_1e21_V_per_m2": 5.4, "asymmetry": 0.23, "isotope": "181Ta", "quadrupole_coupling_size_MHz": 414, "highest_NQR_line_MHz": 88.1}, "Ta2": {"Vzz_1e21_V_per_m2": 4.2, "asymmetry": 0.79, "isotope": "181Ta", "quadrupole_coupling_size_MHz": 322, "highest_NQR_line_MHz": 64.4}, "Mo1": {"Vzz_1e21_V_per_m2": 11.4, "asymmetry": 0.23, "Vzz_axis": "along b", "isotope": "95Mo", "quadrupole_coupling_size_MHz": 6.07, "highest_NQR_line_MHz": 1.8}, "Mo2": {"Vzz_1e21_V_per_m2": -0.64, "asymmetry": 0.26, "Vzz_axis": "along b", "isotope": "95Mo", "quadrupole_coupling_size_MHz": 0.342, "highest_NQR_line_MHz": 0.101}, "Mo3": {"Vzz_1e21_V_per_m2": -6.28, "asymmetry": 0.0, "Vzz_axis": "along b", "isotope": "95Mo", "quadrupole_coupling_size_MHz": 3.34, "highest_NQR_line_MHz": 1.0}, "Ni": {"Vzz_1e21_V_per_m2": -0.56, "asymmetry": 0.49, "isotope": "61Ni", "quadrupole_coupling_size_MHz": 2.21, "highest_NQR_line_MHz": 1.15}}}, "ground_state": {"method": "r²SCAN", "program": "our DFT code", "energy_above_hull_meV_per_atom": 35, "magnetic_order": "antiferromagnetic", "kind_of_order_is_decided_in_this_method": false}, "notes_on_the_results": {"notes": ["At Mo2, a coarser mesh of k-points changes the gradient by 18%.", "By Löwdin's projections, Mo1's d orbitals hold 5.49 electrons, and dxy + dx²−y² − (dxz + dyz)/2 − dz² is +0.03, with z along the axis of Vzz; Mo2's d orbitals hold 5.42 electrons, and dxy + dx²−y² − (dxz + dyz)/2 − dz² is 0.00, with z along the axis of Vzz; Mo3's d orbitals hold 5.50 electrons, and dxy + dx²−y² − (dxz + dyz)/2 − dz² is 0.00, with z along the axis of Vzz. These counts move charge from anions to cations, so they compare only between sites with like neighbours, and to about 0.03 electron. A positive imbalance makes Vzz more positive, but uneven p orbitals, which aren't counted, often outweigh it.", "At Ta1, Ta2 and Ni, a coarser mesh of k-points may change the gradient by up to a quarter, or by 0.04 × 10²¹ V/m² where it is small.", "The remaining notes are on the crystal's structure and ground state.", "The magnetic order is undecided, since the lowest states are too close to rank with confidence. Only some starts reach its moments, and DFT often gives such a metal moments that the real one lacks, so this one's may not be real."]}, "run_times": {"this_property": ["Our DFT code, r²SCAN single point with electric field gradients, 2 runs (24 atoms, spin-polarised): 97 s (288 k-points) and 2.4 min (576 k-points) on 16 vCPUs (AMD EPYC).", "Our DFT code, r²SCAN single point (24 atoms, 288 k-points, spin-polarised): 2.3 min on 16 vCPUs (AMD EPYC).", "Together these used 1.7 vCPU-hours."]}}